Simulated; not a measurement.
{"material": "amorphous SiO₂/largely crystalline HfO₂ with an oxide layer of 75% Sn and 25% Ti", "family": "dipole layers between amorphous silica and largely crystalline hafnia", "design": {"dopant": "Ti", "codopant": "Sn", "share": 75}, "added_cations_1e14_per_cm2": {"Sn": 5.44, "Ti": 1.81}, "method": "Learned potentials made this structure. NEP89 quenched the two films, and PET-MAD relaxed them, and then, with every mass set to 25 u, melted the middle of the stack at 5000 K, held it at 3200 K for 4.5 ps, cooled it to 1400 K in 9 ps and then to 100 K, and relaxed it. r²SCAN at 500 eV (PAW, Γ point, dipole correction) then relaxed it for up to 12 steps, towards 0.12 eV/Å. Atoms tagged 0 stayed where the potentials put them, and those tagged 2 moved as one body. The undoped stacks' and crystalline oxides' values were calculated beforehand in the DFT code, with the same PAW files. A threshold shift is the vacuum step of a blank, which is the same stack with a layer of HfO₂, less this stack's.", "check_against_measurements": "This method missed its check: for six elements, differences between mean shifts were 0.32 V off, where 0.25 was allowed and predicting no change gives 0.44. That supports a large change's direction, and not its size. The other quantities are unchecked. No measured shift was compared for Sn. Measured with Ti alone, in other stacks: about +0.25 V for 1 nm of its oxide (Maeng et al., Applied Physics Letters 96, 082905, 2010).", "limits": "There is no silicon channel, gate metal or fixed charge, and the layer was put at the interface by hand. The potentials have no explicit long-range electrostatics. PET-MAD's energies favour large dipoles more than r²SCAN's do, so it probably exaggerates differences between layers. The slab's free faces can set its gap. The melt's height is fixed by an assumed volume for each oxide, which the added thickness mostly repeats.", "note": "This is one small glass. Its step scatters from glass to glass by 0.6 to 1.2 V, depending on the layer, so only the mean of many is a prediction. A state's shares are as the DFT code divides it among the atoms, and another division would give other shares.", "zero_of_the_shifts": "The blank only adds HfO₂ to HfO₂, which should shift nothing, yet its vacuum step lies 0.26 ± 0.05 V from that of the stack with no layer, for an unknown cause. So the zero of these shifts is unsure by about that much, and those from the blank were mostly more negative than the measured ones. This layer's mean shift is negative from the blank and positive from the stack with no layer, so the calculation doesn't show which way it moves a threshold.", "threshold_shift_of_all_cells_V": {"mean": -0.177, "standard_error": 0.064, "cells": 120, "mean_from_the_stack_with_no_layer": 0.059}, "r2SCAN": {"vacuum_step_hafnia_less_silica_eV": -1.045, "slab_gap_eV": 3.064, "highest_filled_state_shares": {"O": 0.95, "Si": 0.0, "Hf": 0.04, "Sn": 0.01, "Ti": 0.0}, "lowest_empty_state_shares": {"O": 0.55, "Si": 0.02, "Hf": 0.02, "Sn": 0.33, "Ti": 0.08}, "threshold_shift_V": -0.01, "largest_force_left_eV_per_angstrom": 0.09, "dopants": {"Sn": {"effective_coordination_number": 5.3, "oxygen_bond_angstrom": 2.055, "share_of_its_oxygens_on_Si": 0.2, "share_of_its_oxygens_on_Hf": 0.68}, "Ti": {"effective_coordination_number": 3.99, "oxygen_bond_angstrom": 1.824, "share_of_its_oxygens_on_Si": 0.25, "share_of_its_oxygens_on_Hf": 0.38}}, "Si_O_Si_bridges": 43, "oxygens_on_one_Si": 10, "O_O_bonds": 0}, "structure_from_the_learned_potentials": {"cell_angstrom": [10.5, 10.5, 29.0], "elements": "O Si O O O Si Si Si Si O O Si O O Si O O Si O O O Si O O O O O Si Si Si O O O O O Si O Si O Si O O O Si Si O O O Si Si O O Si O Si O O O O O O Si O O Si O O O O O O Si Hf O O Hf O Hf O Hf O O Hf O Hf O O O O O Hf Hf Hf O O Hf O O O Hf O Hf O Hf O O O O Hf Hf Hf Hf O Hf O O O Hf O O O O O Hf O Hf O O O O Hf O O O O Hf O O O O O Hf O O O Sn Sn O O Ti O Sn O O O Sn O O Sn O O O Ti Sn O O O O", "tags": "000101101000011110101101111000110100010111000001100111101000011001010111222211211122221111112221221122221111221112222112212122111112211121222211111111111111111111111111", "positions_angstrom": [[9.705, 2.914, 5.14], [5.353, 4.503, 6.55], [2.316, 9.972, 5.664], [6.198, 3.618, 10.435], [0.91, 6.389, 7.48], [9.261, 6.116, 11.764], [7.48, 3.516, 15.48], [0.956, 6.766, 5.881], [1.494, 7.021, 12.885], [6.154, 0.969, 7.746], [7.594, 1.298, 5.578], [10.492, 2.656, 8.29], [0.578, 3.699, 7.194], [7.794, 8.651, 10.002], [4.948, 2.679, 10.937], [1.644, 7.446, 9.769], [2.165, 9.989, 10.033], [9.18, 1.547, 5.916], [5.635, 9.994, 9.67], [6.654, 5.392, 6.171], [3.786, 3.751, 11.298], [2.486, 8.517, 10.622], [1.204, 1.643, 8.668], [9.454, 4.566, 12.151], [6.442, 9.636, 12.072], [5.416, 1.786, 12.186], [10.496, 6.973, 12.311], [7.882, 5.614, 7.177], [3.874, 9.891, 6.201], [2.011, 6.292, 8.666], [7.935, 6.718, 12.46], [6.444, 6.257, 9.84], [5.508, 2.968, 6.033], [1.24, 3.455, 11.6], [10.183, 0.298, 5.567], [0.75, 9.684, 6.13], [4.953, 0.424, 5.498], [7.801, 7.134, 9.476], [9.308, 1.839, 7.515], [2.374, 4.51, 11.173], [10.172, 0.172, 10.061], [2.328, 5.779, 12.206], [0.666, 5.363, 5.058], [6.073, 1.426, 6.18], [3.725, 6.947, 6.363], [9.153, 5.271, 6.332], [5.13, 4.514, 8.172], [2.132, 4.954, 9.587], [10.41, 3.303, 12.527], [10.303, 4.247, 5.873], [4.221, 5.457, 5.906], [9.676, 2.81, 9.705], [0.98, 0.095, 9.104], [7.798, 0.826, 10.556], [6.32, 4.717, 9.279], [3.804, 10.355, 7.765], [9.646, 1.924, 12.089], [2.442, 7.147, 5.427], [4.506, 8.368, 6.126], [0.769, 9.697, 7.763], [0.193, 8.203, 5.664], [6.971, 9.928, 10.547], [7.203, 7.34, 15.294], [7.91, 7.113, 7.827], [4.909, 0.551, 8.715], [2.151, 8.399, 12.239], [7.689, 4.542, 8.398], [4.421, 1.777, 9.663], [3.37, 6.848, 7.96], [5.948, 9.679, 16.615], [9.072, 6.376, 10.163], [9.309, 1.451, 10.581], [0.889, 6.575, 23.504], [0.88, 2.573, 21.936], [0.889, 5.098, 22.12], [4.387, 1.321, 23.516], [6.133, 6.521, 20.02], [2.383, 10.201, 18.487], [2.638, 5.425, 23.936], [0.968, 2.55, 19.806], [5.312, 1.607, 18.038], [9.61, 8.843, 20.311], [6.136, 3.984, 22.41], [6.139, 0.173, 23.942], [0.885, 1.318, 23.515], [7.885, 10.352, 22.122], [7.638, 6.429, 17.991], [2.592, 3.804, 20.22], [6.287, 8.994, 20.217], [0.679, 3.866, 18.141], [6.114, 5.151, 18.525], [4.503, 2.361, 19.824], [7.887, 6.574, 23.506], [4.383, 7.822, 21.928], [0.887, 10.353, 22.114], [0.751, 7.734, 16.256], [2.636, 2.615, 23.89], [7.882, 2.574, 21.93], [0.31, 3.227, 14.076], [0.523, 3.016, 16.025], [6.139, 7.864, 23.884], [7.886, 1.323, 23.514], [4.388, 10.349, 22.127], [2.637, 3.983, 22.414], [1.336, 6.524, 17.886], [8.157, 1.061, 18.51], [6.153, 1.197, 20.262], [9.68, 6.368, 19.584], [6.136, 9.236, 22.412], [9.636, 9.239, 22.4], [6.272, 10.357, 18.644], [4.368, 7.693, 19.776], [2.59, 8.92, 16.521], [4.387, 6.569, 23.511], [2.63, 7.867, 23.881], [9.629, 2.619, 23.892], [7.882, 7.824, 21.921], [0.822, 7.632, 19.798], [2.461, 9.01, 20.231], [9.638, 5.429, 23.934], [4.386, 5.098, 22.121], [9.644, 3.257, 20.33], [9.637, 7.87, 23.871], [7.943, 7.677, 19.701], [4.383, 2.57, 21.931], [2.635, 9.235, 22.406], [2.535, 3.563, 16.211], [0.669, 8.938, 18.15], [4.378, 6.354, 18.173], [6.142, 3.797, 16.467], [9.396, 5.27, 17.843], [9.638, 0.175, 23.932], [6.137, 5.423, 23.934], [4.76, 1.381, 15.075], [6.055, 3.81, 20.227], [7.78, 2.531, 19.831], [2.632, 0.172, 23.935], [7.954, 9.104, 18.099], [7.886, 5.102, 22.119], [0.889, 7.824, 21.917], [6.134, 2.615, 23.885], [9.635, 3.986, 22.415], [9.901, 6.284, 16.261], [4.341, 9.427, 18.64], [7.456, 9.97, 14.473], [4.841, 8.438, 12.446], [9.683, 10.413, 17.768], [2.624, 6.512, 20.075], [3.079, 0.914, 16.962], [7.636, 8.952, 15.893], [9.591, 9.084, 16.119], [4.303, 2.652, 16.567], [7.434, 2.116, 14.703], [4.565, 9.732, 13.896], [5.204, 6.733, 13.282], [2.657, 5.148, 18.521], [0.061, 1.235, 16.491], [4.074, 8.198, 10.672], [6.212, 0.85, 13.741], [2.811, 1.306, 19.714], [7.875, 4.029, 18.546], [1.514, 7.186, 14.472], [6.885, 6.309, 13.86], [4.091, 10.02, 15.849], [0.513, 0.772, 19.052], [7.282, 4.655, 14.326], [8.961, 3.728, 16.233], [4.24, 3.843, 18.3]]}, "structure_after_r2SCAN": {"cell_angstrom": [10.5, 10.5, 29.0], "elements": "O Si O O O Si Si Si Si O O Si O O Si O O Si O O O Si O O O O O Si Si Si O O O O O Si O Si O Si O O O Si Si O O O Si Si O O Si O Si O O O O O O Si O O Si O O O O O O Si Hf O O Hf O Hf O Hf O O Hf O Hf O O O O O Hf Hf Hf O O Hf O O O Hf O Hf O Hf O O O O Hf Hf Hf Hf O Hf O O O Hf O O O O O Hf O Hf O O O O Hf O O O O Hf O O O O O Hf O O O Sn Sn O O Ti O Sn O O O Sn O O Sn O O O Ti Sn O O O O", "tags": "000101101000011110101101111000110100010111000001100111101000011001010111222211211122221111112221221122221111221112222112212122111112211121222211111111111111111111111111", "positions_angstrom": [[9.705, 2.914, 5.14], [5.353, 4.503, 6.55], [2.316, 9.972, 5.664], [6.181, 3.602, 10.426], [0.91, 6.389, 7.48], [9.236, 6.155, 11.769], [7.178, 3.438, 15.331], [0.956, 6.766, 5.881], [1.441, 6.989, 12.844], [6.154, 0.969, 7.746], [7.594, 1.298, 5.578], [10.492, 2.656, 8.29], [0.578, 3.699, 7.194], [7.769, 8.646, 10.006], [4.909, 2.678, 10.9], [1.592, 7.437, 9.753], [2.112, 9.988, 10.056], [9.18, 1.547, 5.916], [5.613, 9.981, 9.656], [6.654, 5.392, 6.171], [3.761, 3.758, 11.266], [2.45, 8.502, 10.584], [1.204, 1.643, 8.668], [9.496, 4.618, 12.166], [6.345, 9.61, 12.039], [5.324, 1.749, 12.129], [10.459, 7.078, 12.236], [7.882, 5.614, 7.177], [3.874, 9.891, 6.201], [2.011, 6.292, 8.666], [7.915, 6.728, 12.498], [6.426, 6.25, 9.836], [5.508, 2.968, 6.033], [1.216, 3.385, 11.548], [10.183, 0.298, 5.567], [0.75, 9.684, 6.13], [4.953, 0.424, 5.498], [7.778, 7.133, 9.471], [9.308, 1.839, 7.515], [2.33, 4.47, 11.138], [10.135, 0.193, 10.047], [2.224, 5.719, 12.179], [0.666, 5.363, 5.058], [6.073, 1.426, 6.18], [3.725, 6.947, 6.363], [9.153, 5.271, 6.332], [5.13, 4.514, 8.172], [2.107, 4.942, 9.564], [10.392, 3.302, 12.493], [10.303, 4.247, 5.873], [4.221, 5.457, 5.906], [9.652, 2.816, 9.69], [0.95, 0.101, 9.103], [7.755, 0.82, 10.55], [6.317, 4.708, 9.278], [3.804, 10.355, 7.765], [9.572, 1.953, 12.075], [2.442, 7.147, 5.427], [4.506, 8.368, 6.126], [0.769, 9.697, 7.763], [0.193, 8.203, 5.664], [6.939, 9.919, 10.543], [6.871, 7.216, 15.229], [7.91, 7.113, 7.827], [4.909, 0.551, 8.715], [2.201, 8.336, 12.225], [7.689, 4.542, 8.398], [4.389, 1.786, 9.621], [3.37, 6.848, 7.96], [5.638, 9.611, 16.478], [9.032, 6.367, 10.168], [9.258, 1.463, 10.568], [0.576, 6.4, 23.356], [0.568, 2.398, 21.788], [0.576, 4.923, 21.972], [4.074, 1.146, 23.369], [5.812, 6.376, 19.915], [2.089, 10.091, 18.352], [2.326, 5.249, 23.789], [0.649, 2.437, 19.664], [5.051, 1.494, 17.894], [9.303, 8.704, 20.157], [5.824, 3.809, 22.262], [5.826, -0.002, 23.795], [0.573, 1.143, 23.368], [7.572, 10.176, 21.974], [7.329, 6.324, 17.879], [2.258, 3.668, 20.026], [5.975, 8.841, 20.062], [0.207, 3.719, 17.995], [5.823, 5.029, 18.436], [4.213, 2.217, 19.701], [7.575, 6.399, 23.359], [4.071, 7.646, 21.781], [0.574, 10.178, 21.967], [0.467, 7.627, 16.138], [2.323, 2.44, 23.743], [7.57, 2.399, 21.783], [0.293, 3.208, 14.04], [0.159, 2.93, 15.985], [5.827, 7.689, 23.736], [7.574, 1.147, 23.367], [4.075, 10.174, 21.98], [2.324, 3.807, 22.267], [1.077, 6.418, 17.723], [7.861, 0.92, 18.372], [5.848, 1.042, 20.125], [9.393, 6.238, 19.438], [5.824, 9.061, 22.264], [9.324, 9.064, 22.253], [5.972, 10.224, 18.511], [4.058, 7.546, 19.618], [2.265, 8.932, 16.369], [4.075, 6.394, 23.364], [2.318, 7.692, 23.734], [9.317, 2.443, 23.745], [7.57, 7.649, 21.774], [0.546, 7.468, 19.648], [2.16, 8.854, 20.068], [9.326, 5.254, 23.786], [4.074, 4.923, 21.973], [9.326, 3.116, 20.198], [9.325, 7.694, 23.724], [7.643, 7.549, 19.582], [4.071, 2.395, 21.784], [2.323, 9.06, 22.259], [2.271, 3.687, 16.424], [0.373, 8.809, 18.017], [4.106, 6.244, 17.992], [5.843, 3.749, 16.293], [9.055, 5.175, 17.702], [9.326, -0.001, 23.784], [5.825, 5.247, 23.787], [4.453, 1.359, 14.942], [5.785, 3.652, 20.116], [7.479, 2.394, 19.686], [2.32, -0.003, 23.788], [7.64, 8.977, 17.96], [7.574, 4.926, 21.971], [0.577, 7.648, 21.77], [5.821, 2.44, 23.738], [9.323, 3.811, 22.268], [9.608, 6.197, 16.118], [4.036, 9.306, 18.491], [7.228, 9.866, 14.411], [4.74, 8.4, 12.351], [9.387, 10.287, 17.643], [2.34, 6.339, 19.874], [2.756, 0.912, 16.817], [7.352, 8.83, 15.816], [9.3, 8.973, 16.001], [4.048, 2.595, 16.487], [7.185, 1.993, 14.653], [4.38, 9.677, 13.799], [5.074, 6.649, 13.069], [2.41, 4.993, 18.242], [-0.317, 1.144, 16.345], [4.032, 8.184, 10.555], [5.981, 0.754, 13.697], [2.512, 1.184, 19.561], [7.563, 3.886, 18.385], [1.401, 7.08, 14.431], [6.716, 6.223, 13.745], [3.795, 10.005, 15.733], [0.22, 0.651, 18.897], [7.019, 4.518, 14.117], [8.664, 3.667, 16.056], [4.06, 3.732, 18.248]]}, "run_times": ["melt and quench of 2 cells with the learned potential PET-MAD, 64 runs (168 atoms): 2,033 to 5,583 s each on 4 vCPUs (AMD EPYC, Intel Xeon).", "r²SCAN relaxation, 127 runs (168 atoms): 109 to 1,089 s each on 16 vCPUs (AMD EPYC, Intel Xeon).", "HSE06 single point, 3 runs (168 atoms): 490 to 1,494 s each on 16 vCPUs (AMD EPYC, Intel Xeon)."]}